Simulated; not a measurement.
{"formula": "Mg2Ti3O8", "space_group": "P6_3mc", "property": "point defect", "of": {"defect": "interstitial Ti"}, "method": {"name": "DD-RSH-CAM supercell at one k-point, with the atoms held where r²SCAN left them after a search in PBEsol, and corrected for its size", "program": "VASP 6.6.1, with our DFT code for the band gap and the permittivities, and pydefect 0.10.1 for the correction"}, "notes": ["Charges from +4 to +2 were calculated, in a supercell of 78 atoms whose images lie 10.2 Å apart. There, at one mean-value k-point, away from Γ, VASP relaxed eight defect structures with PBEsol, and then, with r²SCAN, the best at each charge that the defect held. A relaxation stops, often at its first step in the second functional, once it is predicted to gain under 4 meV more in the first or 8 meV in the second, and that gain is counted. One that runs out of steps may have up to 50 meV left. The size correction (after Kumagai and Oba) uses a static permittivity of 8 to 83 by axis.", "VASP then ran DD-RSH-CAM on four of the defect's structures and on the perfect cell, with the atoms held. Those are the states that were stable in r²SCAN or might become so, with any other spin that lay lowest in PBEsol but that neither of the two could hold, and the hybrid hasn't tested any other charge. The valence-band top is the perfect cell's highest level, moved by r²SCAN's step from its k-point to the true top, and the gap of 5.8 eV is DD-RSH-CAM's by our DFT code. DD-RSH-CAM's share of exact exchange falls from 100% at short range to 22% at long range, which is the inverse of the crystal's electronic permittivity, and is half way between at 0.3 Å. Where a band edge is made of d levels whose shell isn't full, DD-RSH-CAM's gap can be far too wide: by 1 to 3 eV in the monoxides from MnO to NiO (Liu et al., 2020, J. Phys.: Condens. Matter 32, 015502). In our tests it is 0.7 eV too wide in TiO₂, whose shell is empty, and in LiCoO₂, whose cobalt has no moment, it is 6.5 eV where HSE06 gives 4.2.", "Where Ti has a partly filled d or f shell, its levels are less sure, since its structures and spins come from semilocal functionals, and a hybrid too can misplace such a shell.", "Each charge's spin was chosen at a k-point that splits degenerate levels, and in PBEsol unless another came close there, so a higher one may be the true one. Only its likeliest places were calculated, so a lower one may have been missed. Only the nearest neighbours are listed, so longer bonds may be left out.", "The remaining notes are on the crystal's structure and ground state.", "In a wide-gap oxide of Ti, V, Nb, Ta, Mo or W, the gap in r²SCAN is typically 0 to 15% below the measured edge of absorption, by our tests."], "caution": "Some of these results are doubtful; see the notes after them.", "values": {"host_band_gap_eV": 5.76, "stable_charges": null, "transition_levels": [{"charges": "+4/+3", "above_valence_band_eV": null, "below_conduction_band_eV": null}, {"charges": "+3/+2", "above_valence_band_eV": null, "below_conduction_band_eV": null}, {"charges": "+2/+1", "above_valence_band_eV": null, "below_conduction_band_eV": null}, {"charges": "+1/0", "above_valence_band_eV": null, "below_conduction_band_eV": null}]}, "structure": {"cell": {"a": 5.915, "c": 9.341}, "sites": [["Mg", "2b", "1/3", "2/3", 0], ["Mg", "2b", "1/3", "2/3", 0.3931], ["Ti", "6c", 0.1628, 0.8372, 0.6726], ["O", "2a", 0, 0, 0.0649], ["O", "2b", "1/3", "2/3", 0.7856], ["O", "6c", 0.1634, 0.8366, 0.2713], ["O", "6c", 0.4811, 0.5189, 0.5503]], "relaxed_in": "r²SCAN", "starting_structure": "a calculated one from the Materials Project"}, "ground_state": {"method": "r²SCAN", "program": "our DFT code", "energy_above_hull_meV_per_atom": 48, "magnetic_order": "none"}, "notes_on_the_results": {"notes": ["The study in r²SCAN has these doubts. An electron traps itself beside it by 0.38 eV, and in the perfect crystal by 0.52 eV, so the defect hardly binds it, and the energy and levels at a charge of +3 aren't counted. Whether a charge more negative than +1 is stable isn't known, since that turns on an energy that this method can't give. The hybrid ran only on its structures, so a level beside a charge of +3 isn't settled here either.", "As the Fermi level rises through the gap, the defect's charge seems to go from +4 to +3, then +2, then +1, then 0. (+4/+3) isn't settled, and came out 4.65 eV above the valence-band top and 1.11 eV below the conduction-band bottom. (+3/+2) isn't settled, and came out 5.65 eV above the valence-band top and 0.11 eV below the conduction-band bottom. (+2/+1) isn't settled: at a charge of +1, its electron might trap itself in so polar a crystal, and no distortion that would trap it was calculated. (+1/0) isn't settled: at a charge of +1, its electron might trap itself in so polar a crystal, and no distortion that would trap it was calculated. It isn't known whether the defect can turn negative.", "Counting from the valence-band top, the study from r²SCAN's energies, in HSE06's gap of 4.4 eV, has (+4/+3) at 4.01 eV; (+3/+2) at 4.07 eV; (+2/+1) not settled; (+1/0) not settled. That puts (+4/+3) 0.38 eV and (+3/+2) 0.33 eV below HSE06's conduction-band bottom. That study's energy at a charge of +3 isn't plain r²SCAN's, whose self-interaction tends to spread a carrier. The trapped electron's energy is taken from its orbital, as calculated in the same structure without that carrier. Not all of that study's levels are settled.", "At a charge of +4, it has 6 O at 1.91 to 2.18 Å, and one Mg atom has moved 1.1 Å away from it. At a charge of +3, with one unpaired electron and 91% of the atoms' spin on one Ti, it has 6 O at 1.93 to 2.16 Å, and one Mg atom has moved 1.1 Å away from it. At a charge of +2, it has 6 O at 1.94 to 2.18 Å, and one Mg atom has moved 1.1 Å away from it.", "At a charge of +3, DD-RSH-CAM leaves a force of 1.6 eV/Å, net of any in the perfect cell, on an atom, so that state might gain up to some tenths of an eV by relaxing. With self-interaction taken out, the study in r²SCAN traps an electron 0.38 eV from the conduction-band bottom, at a charge of +3. Methods can differ by half an eV or more on such a carrier, even on one structure.", "The remaining notes are on the crystal's structure and ground state.", "Learned potentials relaxed some other structures of this formula and put them higher, and DFT didn't calculate them, so one may still be lower."], "on_the_method": {"known_error": "This sort of defect wasn't checked systematically, but donors' levels deeper than 0.1 eV were 0.4 eV from measured ones on average, and anion vacancies' 0.2 eV."}}, "run_times": {"this_property": ["Our DFT code, r²SCAN DFPT permittivity and Born charges with their ground state (26 atoms, 48 k-points, further k-points of its own for the field's response): 22 s on 16 vCPUs (AMD EPYC).", "Our DFT code, RPA@r²SCAN dielectric matrix at one q-point with its ground state (26 atoms, 4 k-points, 1,181 empty bands, 150 eV screening cutoff): 29 s on 16 vCPUs (AMD EPYC).", "Our DFT code, DD-RSH-CAM single point (26 atoms, 32 k-points): 68 s on 16 vCPUs (Intel Xeon 6975P-C).", "Our DFT code, DD-RSH-CAM's screened stand-in single point with band energies (26 atoms, 32 k-points, bands at 1 k-point): 94 s on 16 vCPUs (Intel Xeon).", "Our DFT code, r²SCAN single point (26 atoms, 48 k-points): 7 s on 4 vCPUs (Intel Xeon 6975P-C).", "Our DFT code, HSE06 single point with band energies (26 atoms, 32 k-points, bands at 1 k-point): 62 s on 16 vCPUs (AMD EPYC).", "Our DFT code, r²SCAN single point with band energies (26 atoms, 75 k-points, bands at 4 k-points): 15 s on 4 vCPUs (Intel Xeon 6975P-C).", "Our DFT code, r²SCAN DFPT Γ-point phonons, permittivity and Born charges with their ground state (26 atoms, 48 k-points, further k-points of its own for the field's response): 72 s on 16 vCPUs (AMD EPYC).", "pydefect, finite-size charge corrections, 22 runs: 2 to 4 s each on 4 vCPUs, summing to 51 s.", "Its runs, timed or not, include those on the perfect crystal, and the semilocal search for the defect's structures."]}}